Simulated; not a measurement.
{"formula": "La6Ga2Bi", "space_group": "Immm", "property": "relaxed structure and formation energy", "method": {"name": "r²SCAN", "program": "dft", "known_error": "On alloys and other crystals with few anions or none in our tests, it missed measured formation enthalpies by 0.05 eV per atom and volumes by 1.5% on average. Its competing phases and elements may have used any of our builds. Put on one zero, their energies agreed within 0.13 meV per atom in nine of ten, but about one magnetic run in fifty ended in another state."}, "notes": ["The values with spin–orbit coupling rest on a further run, with no atom moved and the spins started along c. All the others leave it out.", "The hull is built from a list of measured and predicted phases of these elements, in the same method. Most of those were relaxed by a learned potential and then loosely by DFT, which in a few left the potential's cell as it was.", "Without spin–orbit coupling, which lowers free atoms of Tl, Pb, Bi and Po, the cohesive energy is too high.", "The states at the Fermi level are averaged over about 0.1 eV.", "A label such as La1 counts that element's sites, in the structure's order.", "The formation energy is relative to double hcp La, α-Ga and rhombohedral Bi.", "Our list of phases has no other structure of this formula, so none was compared."], "caution": "Some of these results are doubtful; see the notes after them.", "structure": {"cell": {"a": 9.911, "b": 10.447, "c": 11.334}, "sites": [["La", "8l", 0, 0.2951, 0.238], ["La", "8m", 0.2062, 0, 0.178], ["La", "8n", 0.2836, 0.3065, 0], ["Ga", "4g", 0, 0.1276, 0], ["Ga", "4i", 0, 0, 0.3855], ["Bi", "2b", 0, 0.5, 0.5], ["Bi", "2d", 0.5, 0, 0.5]], "relaxed_in": "r²SCAN", "before_relaxation": {"source": "a calculated one from the Alexandria database", "space_group": "Immm", "cell": {"a": 9.987, "b": 10.346, "c": 11.28}, "sites": [["La", "8l", 0, 0.2952, 0.2362], ["La", "8m", 0.2079, 0, 0.1773], ["La", "8n", 0.2818, 0.31, 0], ["Ga", "4g", 0, 0.13, 0], ["Ga", "4i", 0, 0, 0.3833], ["Bi", "2b", 0, 0.5, 0.5], ["Bi", "2d", 0.5, 0, 0.5]]}}, "values": {"formation_energy_eV_per_atom": -0.572, "energy_above_hull_meV_per_atom": 66, "cohesive_energy_eV_per_atom": 4.08, "band_gap_eV": 0.0, "states_at_fermi_level_per_eV_per_atom": 0.77, "unenhanced_sommerfeld_coefficient_mJ_per_K2_per_mol_of_atoms": 1.82, "density_g_per_cm3": 6.69, "volume_Å3_per_atom": 32.6, "magnetic_order": "ferromagnetic", "kind_of_order_is_decided_in_this_method": false, "net_moment_μB_per_formula_unit": 3.02, "formation_energy_with_spin_orbit_eV_per_atom": -0.565, "band_gap_with_spin_orbit_eV": 0.0, "states_at_fermi_level_with_spin_orbit_per_eV_per_atom": 0.77, "dimensions_of_bonding": 3, "is_polar": false, "nearest_neighbours_Å": {"Ga–Ga": 2.6, "La–Ga": 3.12, "La–Bi": 3.44}, "neighbours": {"La1": "2 Ga at 3.22 and 3.51 Å, 2 Bi at 3.44 and 3.66 Å and 8 La at 3.74 to 3.90 Å", "La2": "3 Ga (1 at 3.12 and 2 at 3.17 Å), 1 Bi at 3.54 Å and 10 La at 3.74 to 4.17 Å", "La3": "3 Ga (2 at 3.22 and 1 at 3.38 Å), 2 Bi at 3.46 and 3.85 Å and 10 La at 3.81 to 4.29 Å", "Ga1 and Ga2": "1 Ga at 2.60 to 2.67 Å and 8 La at 3.12 to 3.51 Å", "Bi1": "12 La (4 at 3.54, 4 at 3.66 and 4 at 3.85 Å) [icosahedron]", "Bi2": "8 La (4 at 3.44 and 4 at 3.46 Å)"}, "shortest_distances_of_other_pairs_Å": {"Ga–Bi": 3.89}, "lowest_mixture_of_other_formulas": [{"formula": "La5Ga3", "space_group": "P4/ncc", "share_of_atoms": 0.444, "formation_energy_eV_per_atom": -0.557, "structure_is_from": "the Materials Project"}, {"formula": "La2Bi", "space_group": "I4/mmm", "share_of_atoms": 0.333, "formation_energy_eV_per_atom": -0.917, "structure_is_from": "the Materials Project"}, {"formula": "La3Ga", "space_group": "P2_1/c", "share_of_atoms": 0.222, "formation_energy_eV_per_atom": -0.38, "structure_is_from": "our own calculations"}], "energy_above_that_mixture_meV_per_atom": 66}, "notes_on_the_results": {"notes": ["DFT reaches this structure both by itself and after a learned potential has taken the relaxation's first steps. No distortion of lower symmetry was looked for, except any that an order of spins or orbitals brings, so the crystal may be unstable against one.", "The magnetic order is undecided, since the lowest states are too close to rank with confidence. DFT often gives a metal weak moments that the real one lacks, so this one's may not be real."]}, "run_times": {"relaxation_and_ground_state": ["The learned potential PET-MAD, first guess at the structure, which DFT may not use (18 atoms): 11 s on 4 vCPUs (AMD EPYC).", "r²SCAN single point, 3 runs (18 atoms): from 41 s (72 k-points, light settings) to 87 s (16 k-points, spin-polarised) on 4 vCPUs (Intel Xeon), summing to 3.5 min.", "r²SCAN single point, 25 runs (spin-polarised): from 28 s (36 atoms, 36 k-points, light settings) to 6.5 min (18 atoms, 192 k-points) on 16 vCPUs, summing to 47 min.", "r²SCAN relaxation, 4 runs (spin-polarised): from 24 s (18 atoms, 3×3×3 k-mesh, 4 steps) to 7.2 min (18 atoms, 72 k-points, 6 steps) on 16 vCPUs (Intel Xeon), summing to 15 min.", "r²SCAN single point with band energies (18 atoms, 192 k-points, bands at 92 k-points, spin-polarised): 92 s on 16 vCPUs (AMD EPYC).", "r²SCAN single point with density of states (18 atoms, 32 k-points, 256-point k-mesh for the density of states, spin-polarised): 64 s on 16 vCPUs (Intel Xeon).", "r²SCAN+SOC single point with density of states (18 atoms, 32 k-points, 256-point k-mesh for the density of states): 6.3 min on 16 vCPUs (Intel Xeon).", "Together these used 19 vCPU-hours."]}}